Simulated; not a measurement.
{"series": "Planar faults in L1₀ CuAu", "what_changes": "the fault or slip", "about": "These values are gathered from the members' own records, and the series may have further members that aren't given here. A pair of members is compared in the methods that have both. The methods disagree on it if two put it in opposite orders, each by more than any stated margin, and it's otherwise too close to tell if one is within that margin. Signs are counted likewise. A percentage is null where the mean size is within the margin. Agreement between methods doesn't show that they're right.", "quantities": [{"quantity": "the fault's energy, in mJ/m²", "methods_and_checks": [{"for": ["antiphase boundary on (1 0 0), with a shift of 1/2[0 1 1]", "antiphase boundary on (1 1 1), with a shift of 1/2[1 0 -1]", "superlattice extrinsic stacking fault on (1 1 1), with a shift of 1/10[1 1 -2] on each of two neighbouring planes", "superlattice intrinsic stacking fault on (1 1 1), with a shift of 1/10[1 1 -2]"], "about": "r²SCAN relaxed a member in our DFT code, with plane waves and PAW, and any other functional is a single point on that structure, scaled to its own volume but for HSE06 and TASK. This method missed its check against measurements. On 15 faults in eight ordered metals the median error was 41% (57 mJ/m²), 13 were too high, seven of them twofold or more, and only 52 of 75 pairs were in the right order."}, {"for": ["coherent twin boundary on (1 1 1)"], "about": "r²SCAN relaxed a member in our DFT code, with plane waves and PAW, and any other functional is a single point on that structure, scaled to its own volume but for HSE06 and TASK. Boundaries of this sort haven't been checked against measurements."}], "members": [{"member": "antiphase boundary on (1 0 0), with a shift of 1/2[0 1 1]", "r2SCAN": 78.1, "PBEsol": 74.4, "RPBE": 60.9, "LDA": 82.2}, {"member": "antiphase boundary on (1 1 1), with a shift of 1/2[1 0 -1]", "r2SCAN": 70.5, "PBEsol": 61.5, "RPBE": 68.3, "LDA": 52.7, "r2SCAN in VASP": 72.4}, {"member": "coherent twin boundary on (1 1 1)", "LDA": 8.0}, {"member": "superlattice extrinsic stacking fault on (1 1 1), with a shift of 1/10[1 1 -2] on each of two neighbouring planes", "note": "In this strongly tetragonal crystal the shift that mirrors the planes is about 1/10[1 1 -2], and not the cubic 1/6, so the fault was built with that. The values are for the lowest form found, in which about the same total shift is spread over three planes. Its layers are rumpled through the whole cell, so its energy may depend on the cell's height. ", "r2SCAN": -11.7, "PBEsol": -11.6, "RPBE": 7.5, "LDA": -27.4}, {"member": "superlattice intrinsic stacking fault on (1 1 1), with a shift of 1/10[1 1 -2]", "note": "In this strongly tetragonal crystal the shift that mirrors the planes is about 1/10[1 1 -2], and not the cubic 1/6, so the fault was built with that. The ideal start slid away too, so the form given may be only a shoulder, and not a stable fault.", "r2SCAN": 18.9, "PBEsol": 24.0, "RPBE": 18.3, "LDA": 23.9}]}]}